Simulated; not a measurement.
{"formula": "BaGaH5", "space_group": "P2_1", "property": "elastic stiffness", "method": {"name": "r²SCAN, from the stresses under small strains with the atoms relaxed, at 0 K", "program": "dft", "known_error": "In our tests of r²SCAN on semiconductors and insulators without moments, the bulk modulus was typically 6% from the measured one (167 crystals), and the shear modulus 4%, mostly too high (57)."}, "notes": ["The remaining notes are on the crystal's structure and ground state.", "The gap in r²SCAN is typically 20 to 30% too narrow, by our tests."], "caution": "Some of these results are doubtful; see the notes after them.", "values": {"bulk_modulus_GPa": null, "shear_modulus_GPa": null, "young_modulus_GPa": null, "poisson_ratio": null, "elastically_stable": null, "elastic_constants_GPa": null, "density_g_per_cm3": 3.59}, "structure": {"cell": {"a": 4.991, "b": 4.564, "c": 8.623, "beta": 90.03}, "sites": [["Ba", "2a", 0.2491, 0, 0.3375], ["Ga", "2a", 0.2514, 0.0892, 0.8586], ["H", "2a", -0.0037, 0.9839, 0.7627], ["H", "2a", 0.2477, 0.9724, 0.0283], ["H", "2a", 0.2507, 0.4965, 0.5162], ["H", "2a", 0.2513, 0.4359, 0.8415], ["H", "2a", 0.4894, 0.4842, 0.2333]], "relaxed_in": "r²SCAN", "starting_structure": "a calculated one from the Materials Project"}, "ground_state": {"method": "r²SCAN", "program": "dft", "energy_above_hull_meV_per_atom": 0, "magnetic_order": "none"}, "notes_on_the_results": {"notes": ["A strain of about 1% moves atoms by up to 0.25 Å, too far for the stresses to be taken as linear in it, so there are no reliable elastic constants. The crystal is very soft along that motion, or unstable. Atoms of the site H5, counting that element's sites in the structure's order, move furthest, one of them roughly along [101], under the strain ε₁ = −1% (x along a and y in the plane of a and b).", "A linear fit to the stresses all the same gives, in GPa, C₁₁ = 41.7, C₁₂ = 15.9, C₁₃ = 9.3, C₂₂ = 53.0, C₂₃ = 14.8, C₃₃ = 28.3, C₄₄ = 10.6, C₅₅ = 14.7, C₆₆ = 20.1, C₁₅ = −2.2, C₂₅ = 0.0, C₃₅ = −1.7, C₄₆ = 0.0 (atoms relaxed under strains of about 1%, x along a and y in the plane of a and b). Hill's mean of those gives a bulk modulus of 21.4 GPa and a shear modulus of 14.1 GPa. These numbers may be far off, and don't count as results.", "The remaining notes are on the crystal's structure and ground state.", "The crystal's structure is within 0.1 Å of space group Pmn2_1."]}, "run_times": {"this_property": ["r²SCAN relaxation in a fixed cell for the elastic constants, 8 runs (14 atoms, 100 k-points): from 18 s (5 steps) to 44 s (8 steps) on 16 vCPUs (AMD EPYC), summing to 3.4 min."]}}